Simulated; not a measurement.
{"material": "amorphous Nb₁₁Te₈₉ oxide", "family": "optical oxide films and glasses", "design": {"base": "Te", "second": "Nb", "second_percent": 11, "third": null, "third_percent": 0, "fourth": null, "fourth_percent": 0}, "nominal_atomic_percent": {"Nb": 3.6, "O": 67.27, "Te": 29.13}, "method": "One cell of this glass, which learned potentials quenched from the melt and DFT then relaxed. One cell's values scatter about the glass's. Springs kept the hot anions from pairing. So fast a quench leaves more disorder than a real glass has, and the composition may really crystallise or unmix. VASP then calculated the cells in r²SCAN+rVV10 at one k-point, without spin. A cell counts as relaxed if no force is over 0.15 eV/Å. A learned potential proposes how the ions follow a strain or a field, and directions in which it slides are pinned. That can leave one cell's modulus a fifth too high. The moduli are Voigt's averages, an upper bound. Neighbours are counted within 1.32 times the cation's usual distance to its three nearest anions, and their means are over the cations. The mean bond length averages each kind of bond's median. The formation energy is from the elements' crystals and molecules, whose runs had their own cutoff and k-meshes, with no correction. The electrons' responses are plain r²SCAN's. The spectrum is of independent electrons on a finer mesh, with the empty bands raised by HSE06's shift. Tauc's line is fitted where α is 30,000 to 200,000 per cm, and no gap is given where it ends well below the cells' lowest transitions. The index is at 633 nm, from ε∞ in a finite field, with that spectrum's dispersion.", "check_against_measurements": {"summary": "Against measurements on dense films and bulk glasses of oxides and oxynitrides, this method's mean error, and its root-mean-square error in a change, were: density 1% low and 5% (45 cases); Young's modulus 18% low and 21% (29 cases); index 1% high and 3% (34 cases); dielectric constant κ 3% low and 37% (76 cases); Tauc gap 13% low and 23% (31 cases, and 1 with no value). Over amorphous materials of all sorts, they were 1% high and 2% for 50 bond lengths, and 1% high and 13% for 53 coordination numbers. No formation energy or thermal conductivity was compared.", "properties": {"density": {"bar": "met", "least_change_taken_as_resolved": "12%"}, "Young's modulus": {"bar": "missed, with an error in a change of 21% (23% among films), against a bar of 11% and 64% for predicting no change", "least_change_taken_as_resolved": "26%"}, "refractive index": {"bar": "missed, with an error in a change of 4.1% among films, against a bar of 3.5% and 19% for predicting no change", "least_change_taken_as_resolved": "7%"}, "dielectric constant κ": {"bar": "missed, with an error in a change of 37% (45% among films), against a bar of 15% and 90% for predicting no change", "least_change_taken_as_resolved": "57%"}, "Tauc gap": {"bar": "missed, with an error in a change of 23%, against a bar of 9% and 39% for predicting no change", "least_change_taken_as_resolved": "26%"}, "mean bond length": {"bar": "missed, with an error in a change of 2.7% among films, against a bar of 2% and 22% for predicting no change", "least_change_taken_as_resolved": "4%"}, "mean coordination number": {"bar": "missed, with an error in a change of 13% (15% among films), against a bar of 10% and 69% for predicting no change", "least_change_taken_as_resolved": "17%"}}}, "atoms_in_the_cell": {"Nb": 4, "O": 68, "Te": 29}, "density_g_per_cm3": 5.439, "youngs_modulus_gpa": 50.364, "mean_coordination": 4.182, "mean_bond_length_angstrom": 1.947, "formation_energy_ev_per_atom": -1.33, "bulk_modulus_gpa": 31.991, "shear_modulus_gpa": 20.347, "failures": [], "structure_from_the_learned_potential": {"cubic_cell_side_angstrom": 11.425, "positions_angstrom": {"Nb": [[5.428, 10.953, 7.969], [6.19, 1.596, 4.104], [10.554, 2.217, 6.224], [11.083, 7.762, 7.59]], "O": [[10.485, 9.353, 2.17], [3.175, 8.889, 3.694], [0.901, 0.327, 2.298], [11.041, 6.783, 5.932], [6.597, 7.849, 0.114], [2.348, 2.881, 8.426], [10.674, 6.076, 8.626], [6.282, 10.168, 1.156], [0.925, 10.154, 4.185], [7.535, 2.838, 3.252], [3.649, 4.292, 10.432], [9.465, 1.296, 1.659], [7.531, 5.043, 6.573], [2.35, 8.166, 10.279], [1.668, 10.476, 9.093], [1.835, 10.608, 0.218], [2.732, 2.132, 1.428], [9.228, 8.311, 7.698], [9.406, 4.361, 10.58], [6.941, 9.478, 8.54], [0.945, 6.176, 10.779], [5.596, 2.527, 11.057], [8.704, 7.193, 4.99], [1.002, 3.462, 10.912], [8.251, 1.937, 9.555], [4.492, 6.304, 0.433], [8.048, 6.633, 9.594], [10.153, 7.187, 0.502], [10.24, 2.28, 4.179], [10.765, 4.102, 6.277], [7.26, 0.19, 4.044], [10.598, 1.798, 8.081], [8.606, 2.274, 6.259], [0.225, 2.936, 1.89], [7.421, 8.867, 3.207], [4.923, 1.986, 2.601], [6.068, 2.956, 5.541], [2.181, 5.124, 1.543], [3.105, 3.664, 4.42], [3.763, 7.512, 6.055], [9.404, 4.965, 4.13], [3.877, 9.039, 0.878], [5.489, 9.686, 6.469], [3.475, 11.11, 2.509], [8.834, 10.904, 11.124], [2.382, 4.819, 6.647], [3.362, 1.362, 10.455], [4.525, 0.867, 4.779], [7.01, 1.064, 0.961], [2.36, 6.332, 4.254], [11.073, 8.492, 9.573], [1.202, 2.205, 5.922], [4.641, 5.481, 2.889], [9.71, 9.405, 4.848], [5.774, 0.056, 9.889], [2.799, 9.902, 6.26], [6.867, 5.1, 0.498], [6.266, 7.294, 5.286], [6.918, 4.199, 9.555], [11.269, 6.807, 3.147], [10.801, 0.319, 5.754], [1.56, 7.234, 7.785], [0.287, 9.467, 7.059], [9.353, 10.849, 8.574], [6.533, 0.878, 7.208], [4.083, 6.204, 8.388], [4.309, 9.143, 8.596], [3.813, 0.344, 7.802]], "Te": [[9.041, 5.155, 8.85], [7.451, 5.737, 4.839], [8.579, 9.141, 9.331], [1.047, 1.591, 0.734], [9.749, 7.622, 2.323], [3.919, 5.402, 4.647], [5.142, 7.933, 7.328], [2.31, 5.665, 8.535], [11.212, 5.323, 4.715], [0.448, 4.742, 0.71], [10.574, 10.882, 4.03], [9.355, 2.963, 2.678], [2.816, 2.917, 6.478], [1.936, 9.959, 2.265], [9.823, 0.893, 9.685], [2.196, 8.305, 5.181], [3.103, 9.901, 10.342], [5.204, 0.673, 0.193], [0.521, 8.003, 11.162], [4.001, 4.612, 1.156], [3.204, 1.416, 3.348], [7.732, 8.917, 5.036], [5.51, 8.483, 1.645], [7.626, 3.362, 11.11], [7.046, 2.776, 7.158], [8.219, 11.105, 1.487], [6.137, 6.233, 10.532], [4.073, 2.738, 9.433], [1.585, 10.931, 7.262]]}}, "structure_relaxed_by_dft": {"cubic_cell_side_angstrom": 11.636, "positions_angstrom": {"Nb": [[5.546, 11.143, 8.166], [6.33, 1.67, 4.114], [10.771, 2.261, 6.308], [11.247, 7.816, 7.821]], "O": [[10.689, 9.493, 2.247], [3.166, 9.094, 3.792], [0.897, 0.334, 2.291], [11.137, 6.881, 6.129], [6.699, 7.913, 0.089], [2.484, 2.917, 8.595], [10.74, 6.187, 8.825], [6.509, 10.31, 1.035], [0.891, 10.352, 4.213], [7.696, 2.891, 3.301], [3.783, 4.332, 10.588], [9.584, 1.358, 1.764], [7.646, 5.258, 6.692], [2.369, 8.352, 10.433], [1.725, 10.699, 9.232], [1.894, 10.761, 0.226], [2.765, 2.154, 1.437], [9.413, 8.471, 7.921], [9.496, 4.444, 10.701], [7.101, 9.631, 8.731], [0.998, 6.278, 10.991], [5.777, 2.542, 11.203], [8.837, 7.401, 5.049], [1.048, 3.531, 11.112], [8.433, 1.965, 9.676], [4.598, 6.346, 0.444], [8.135, 6.72, 9.791], [10.461, 7.283, 0.593], [10.415, 2.353, 4.271], [10.927, 4.132, 6.378], [7.354, 0.244, 4.052], [10.743, 1.758, 8.169], [8.806, 2.231, 6.357], [0.218, 2.96, 1.864], [7.569, 9.078, 3.265], [4.995, 2.061, 2.613], [6.258, 2.859, 5.69], [2.246, 5.169, 1.509], [3.112, 3.765, 4.579], [3.811, 7.738, 6.193], [9.535, 5.109, 4.3], [4.064, 9.222, 0.758], [5.567, 9.882, 6.637], [3.475, 11.327, 2.58], [9.04, 11.199, 11.339], [2.543, 4.885, 6.852], [3.556, 1.411, 10.652], [4.628, 0.924, 4.771], [7.135, 1.074, 0.969], [2.399, 6.491, 4.387], [11.316, 8.563, 9.794], [1.225, 2.279, 6.158], [4.594, 5.486, 2.914], [9.861, 9.654, 4.967], [5.923, 0.032, 10.088], [2.735, 10.126, 6.408], [6.977, 5.139, 0.437], [6.409, 7.524, 5.382], [7.039, 4.243, 9.697], [11.4, 6.939, 3.302], [11.075, 0.344, 5.794], [1.505, 7.249, 7.946], [0.244, 9.557, 7.248], [9.504, 11.044, 8.762], [6.79, 0.788, 7.399], [4.101, 6.434, 8.576], [4.426, 9.345, 8.77], [4.041, 0.436, 7.977]], "Te": [[9.093, 5.262, 8.994], [7.576, 5.936, 4.98], [8.735, 9.342, 9.496], [1.084, 1.636, 0.765], [9.956, 7.775, 2.368], [3.929, 5.488, 4.691], [5.2, 8.151, 7.458], [2.393, 5.762, 8.702], [11.315, 5.482, 4.853], [0.515, 4.815, 0.687], [10.743, 11.069, 4.122], [9.529, 3.003, 2.756], [2.87, 2.968, 6.63], [1.903, 10.223, 2.338], [9.997, 0.924, 9.802], [2.26, 8.474, 5.281], [3.117, 10.082, 10.535], [5.341, 0.715, 0.124], [0.574, 8.109, 11.373], [4.069, 4.67, 1.139], [3.329, 1.45, 3.386], [7.834, 9.098, 5.087], [5.656, 8.706, 1.569], [7.758, 3.431, 11.245], [7.25, 2.636, 7.287], [8.368, 11.353, 1.462], [6.226, 6.311, 10.737], [4.195, 2.788, 9.58], [1.435, 11.042, 7.402]]}}, "run_times": ["melt and quench on the learned potential PET-MAD-S 1.6 (with VASP's single points, to correct its pressure), 6 runs (97 to 101 atoms): 5,233 to 8,472 s each on 4 vCPUs (AMD EPYC).", "r²SCAN+rVV10 relaxation in VASP, 6 runs (97 to 101 atoms): 429 to 2,469 s each on 16 vCPUs (AMD EPYC, Intel Xeon).", "r²SCAN response to a field in VASP, 4 runs (97 to 101 atoms): 1,454 to 2,939 s each on 16 vCPUs (AMD EPYC, Intel Xeon).", "r²SCAN+rVV10 force constants in VASP, 4 runs (97 to 101 atoms): 435 to 937 s each on 16 vCPUs (AMD EPYC, Intel Xeon).", "r²SCAN+rVV10 elastic constants in VASP, 6 runs (97 to 101 atoms): 847 to 1,670 s each on 16 vCPUs (AMD EPYC, Intel Xeon).", "HSE06 levels in VASP, 4 runs (97 to 101 atoms): 206 to 211 s each on 16 vCPUs (AMD EPYC, Intel Xeon).", "r²SCAN optical spectrum in VASP, 4 runs (97 to 101 atoms): 870 to 1,493 s each on 16 vCPUs (AMD EPYC, Intel Xeon)."]}